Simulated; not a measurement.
{"formula": "Ag4InAl2", "space_group": "P3m1", "property": "electric field gradients and quadrupole couplings", "method": {"name": "r²SCAN", "program": "dft", "known_error": "In our tests on 74 crystals, 83 quadrupole couplings of various elements lay typically 10% from the measured ones, and within 25% four times in five, though small ones can be far off."}, "notes": ["The gradients are for atoms at rest. Vzz is the tensor's principal value of largest size. A coupling is the size of eQVzz/h, for the isotope's tabulated quadrupole moment Q (Stone, IAEA, INDC(NDS)-0833, 2021). A site's number counts its element's sites in the structure's order.", "Spin–orbit coupling is left out, which can move the gradients at and beside In. In our tests it moved some heavy elements' by next to nothing, and Bi's in Bi₂Se₃ by over half."], "caution": "Some of these results are doubtful; see the notes after them.", "structure": {"cell": {"a": 3.002, "c": 15.881}, "sites": [["Ag", "1a", 0, 0, 0], ["Ag", "1a", 0, 0, 0.2691], ["Ag", "1b", "1/3", "2/3", 0.4158], ["Ag", "1b", "1/3", "2/3", 0.7286], ["In", "1c", "2/3", "1/3", 0.571], ["Al", "1c", "2/3", "1/3", 0.1363], ["Al", "1c", "2/3", "1/3", 0.8632]], "relaxed_in": "r²SCAN", "starting_structure": "a calculated one from the Alexandria database"}, "values": {"sites": {"Ag1": {"Vzz_1e21_V_per_m2": -2.55, "asymmetry": 0.07}, "Ag2": {"Vzz_1e21_V_per_m2": -0.49, "asymmetry": 0.24}, "Ag3": {"Vzz_1e21_V_per_m2": 0.73, "asymmetry": 0.09}, "Ag4": {"Vzz_1e21_V_per_m2": 0.69, "asymmetry": 0.33}, "In": {"Vzz_1e21_V_per_m2": -2.22, "asymmetry": 0.14, "isotope": "115In", "quadrupole_coupling_size_MHz": 41.4, "highest_NQR_line_MHz": 6.9}, "Al1": {"Vzz_1e21_V_per_m2": -1.46, "asymmetry": 0.04, "Vzz_axis": "along c", "isotope": "27Al", "quadrupole_coupling_size_MHz": 5.18, "highest_NQR_line_MHz": 1.55}, "Al2": {"Vzz_1e21_V_per_m2": -1.35, "asymmetry": 0.07, "Vzz_axis": "along c", "isotope": "27Al", "quadrupole_coupling_size_MHz": 4.78, "highest_NQR_line_MHz": 1.43}}}, "ground_state": {"method": "r²SCAN", "program": "dft", "energy_above_hull_meV_per_atom": 63, "magnetic_order": "none"}, "notes_on_the_results": {"notes": ["By Löwdin's projections, Al1's p orbital along the axis of Vzz holds 0.99 electrons, and the two across it 0.73 each on average; Al2's p orbital along the axis of Vzz holds 0.98 electrons, and the two across it 0.73 each on average. These counts move charge from anions to cations, so they compare only between sites with like neighbours, and to about 0.03 electron. In our tests such counts followed large changes of a gradient, but not always those of about 10%.", "At Ag1, Ag2, Ag3, Ag4 and In, a coarser mesh of k-points may change the gradient by up to a quarter, or by 0.04 × 10²¹ V/m² where it is small.", "The remaining notes are on the crystal's structure and ground state.", "The crystal's relaxation began in space group Cm with 7 atoms in the primitive cell, and ended within 0.03 Å of the higher symmetry of space group P3m1."]}, "run_times": {"this_property": ["r²SCAN single point with electric field gradients, 2 runs (7 atoms): 19 s (1,440 k-points) and 35 s (3,240 k-points) on 16 vCPUs (AMD EPYC).", "r²SCAN single point (7 atoms, 784 k-points): 24 s on 16 vCPUs (AMD EPYC).", "Together these used 21 vCPU-minutes."]}}